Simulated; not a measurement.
{"formula": "Ag3PS4", "space_group": "Pmn2_1", "property": "barrier to an ion's migration", "of": {"ion": "Ag", "charge": 1, "mechanism": "vacancy", "path": "the easiest"}, "method": {"name": "r²SCAN in a supercell, on paths from nudged elastic bands in the learned potential PET-MAD", "program": "The DFT code, with UPET 0.3.1 and ASE 3.30 for the paths", "known_error": "For vacancies of singly charged cations in eleven crystals in our tests, plain r²SCAN missed measured barriers by 0.1 eV on average, and at worst by 0.3 eV."}, "notes": ["The barrier is the least energy, above the lowest form of one isolated vacancy, at which the hops that were found join into an endless path. The energy to make the vacancy, its binding to other defects, and zero-point motion are left out.", "The supercell has 64 atoms and repeats every 12.2 Å, with the crystal's lattice held. The vacancy is made by removing Ag⁺, against a uniform background charge, so no polaron goes with it.", "The potential's own values and the size corrections come from structures that the learned potential PET-MAD relaxed and DFT didn't. The potential was trained on r²SCAN, and has no notion of charge.", "Each energy has its own size correction, for the strain between the defect and its periodic copies, which the potential finds in a cell of 256 atoms.", "An element's sites are numbered in the order in which the structure lists them.", "Fixed settings of the search for hops, unless a run says otherwise: BFGS relaxes the defect's forms to 0.015 eV/Å or for 150 steps, whichever comes first. A band starts with 5 to 9 images between its ends, and has springs of 1 eV/Å² and the improved tangent. FIRE moves it to 0.3 eV/Å or for 25 steps, and then, with its top image climbing and looser limits for the others, to 0.04 eV/Å or for 80 steps. A band that passes a resting place is split there. A top image that hasn't settled is then moved on its own, by BFGS. A hop is given up if its ends relax to other places, if over 0.12 eV/Å is left on its top image, or if an atom jumps over 2.2 Å between images. In a larger cell BFGS relaxes each form and saddle to 0.01 eV/Å or for 110 steps, with a saddle kept from moving along its band. Any band still running 120 minutes into the search is stopped, and so is any relaxation at 180 minutes.", "Fixed settings of DFT's correction of a hop: it takes up to 10 quasi-Newton steps, which start from the potential's force constants and move no atom over 0.2 Å. They end once the next is predicted to change the energy by under 0.02 eV, or 0.06 after the last that is allowed, and that change is added. A saddle whose first forces reach 0.15 eV/Å (rms) is also tested by a step off it, if any step is left.", "The remaining notes are on the crystal's structure and ground state.", "r²SCAN puts Cu's and Ag's filled d levels too high, so such a compound's gap is typically 0.6 to 1.1 eV too narrow, and can close."], "caution": "Some of these results are doubtful; see the notes after them.", "structure": {"cell": {"a": 7.64, "b": 6.902, "c": 6.518}, "sites": [["Ag", "2a", 0, 0.1469, 0], ["Ag", "4b", 0.2245, 0.3006, 0.4476], ["P", "2a", 0, 0.806, 0.4711], ["S", "2a", 0, 0.0776, 0.6022], ["S", "2a", 0, 0.8084, 0.157], ["S", "4b", 0.2202, 0.6577, 0.5694]], "relaxed_in": "r²SCAN", "starting_structure": "a measured one from the Crystallography Open Database"}, "values": {"barrier_eV": 0.31, "path_crosses_the_crystal": "in the ac plane", "hops_calculated_in_DFT": [{"between": "Ag2 and Ag1", "length_Å": 3.55, "saddle_above_the_lowest_form_eV": 0.29}, {"between": "Ag2 and Ag1", "length_Å": 3.75, "saddle_above_the_lowest_form_eV": 0.31}], "energy_above_the_lowest_form_eV": {"Ag2": 0.0, "Ag1": 0.04}, "neighbours_of_the_moving_ion": {"at_the_limiting_saddle": "4 S at 2.46 to 2.78 Å, 1 more S at 3.02 Å and 2 P at 3.14 to 3.36 Å", "nearest_other_atom_there": "S at 3.65 Å", "nearest_S_there_had_they_not_moved": "2.23 to 2.96 Å", "nearest_S_when_it_is_on_its_lattice_site": "4 at 2.55 to 2.64 Å"}, "size_correction_in_the_barrier_eV": 0.0, "by_the_learned_potential_alone": {"barrier_eV": 0.27, "energies_along_the_limiting_hop_without_size_correction_eV": [0.0, 0.08, 0.16, 0.23, 0.26, 0.24, 0.17, 0.09, 0.04], "limiting_hop_bows_by_Å": 0.5}}, "ground_state": {"method": "r²SCAN", "program": "dft", "energy_above_hull_meV_per_atom": 0, "magnetic_order": "none"}, "notes_on_the_results": {"notes": ["As the potential relaxes it, without DFT, the vacancy is lowest at Ag2. It is 0.01 eV higher at Ag1.", "On the potential's vacancy and saddle, r²SCAN found forces of 0.17 eV/Å (rms). Relaxing them in r²SCAN moved atoms by up to 0.26 Å. That took 2 steps for the vacancy and 2 steps for the saddle.", "Joining hops into one network in all three directions takes 0.42 eV, by a calculation that rests partly on structures which only the potential relaxed.", "In the supercell the potential has 0.26 eV for the saddle that limits its own easiest path, and on the same structures, with no atom moved, a second potential, PET-OMat, has 0.29 eV.", "The search follows a limited number of forms and hops, and can miss a lower path. Of 11 candidate hops, 9 were followed to a saddle."]}, "run_times": {"this_property": ["The learned potential PET-MAD, relaxations and nudged elastic bands for a vacancy's hops (63 atoms, at least 9 paths, minima and saddles relaxed again with 255 atoms): 4.0 min on 16 vCPUs (Intel Xeon).", "The learned potential PET-MAD, finite-difference Hessian to precondition DFT's steps, 4 runs (63 atoms): 34 to 37 s each on 4 vCPUs (Intel Xeon), summing to 2.4 min.", "r²SCAN single point, 12 runs (63 atoms, 1 k-point, charged cell): 24 to 29 s each on 4 vCPUs (Intel Xeon), summing to 5.3 min.", "Together these used 96 vCPU-minutes."]}}